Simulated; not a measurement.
{"formula": "PuAlB4", "space_group": "Pbam", "property": "plasma frequency and Fermi velocity", "method": {"name": "r²SCAN", "program": "The DFT code and BoltzTraP2 26.3.1", "known_error": "In our tests on 28 metals, its plasma frequencies missed the measured ones by 13% in the median and were mostly too high, most of all in the magnets Fe and FeSn, at 1.7 and 2.6 times the measured."}, "notes": ["BoltzTraP2 interpolated the bands from 390 irreducible k-points. The sums over the Fermi surface are at 300 K, without spin–orbit coupling. The plasma frequency is Drude's, unscreened. All electrons are taken to have one mean free path λ, which isn't calculated. Correlations that make electrons heavier are left out.", "In reality an actinide's 5f bands are much changed by spin–orbit coupling and by correlation, which are left out, so these figures are only a rough guide wherever those bands reach the Fermi level.", "These are the figures of the magnetic order that is given, and can change much with that order.", "The remaining notes are on the crystal's structure and ground state.", "A partly filled 5f shell has several states in r²SCAN, and a calculation can end in one that is up to 0.1 eV per atom above the lowest, with another gap and another ranking of the magnetic orders. In our tests, r²SCAN's volumes for metals with moments on plutonium ran from 6% too small to 10% too large.", "The ground state's moments on plutonium are the spins alone, without the orbital moments that spin–orbit coupling brings. The real moments on plutonium, and their order, may be quite different, and in many such metals they vanish.", "DFT can miss strong correlation in the 5f bands of plutonium, so the real states at the Fermi level may be quite different.", "r²SCAN can give a metal moments that are too large, or that the real one lacks, and can choose the wrong order."], "caution": "Some of these results are doubtful; see the notes after them.", "structure": {"cell": {"a": 5.947, "b": 11.528, "c": 3.587}, "sites": [["Pu", "4g", 0.1287, 0.1507, 0], ["Al", "4g", 0.1376, 0.4099, 0], ["B", "4h", 0.0271, 0.693, 0.5], ["B", "4h", 0.114, 0.5467, 0.5], ["B", "4h", 0.1322, 0.969, 0.5], ["B", "4h", 0.2098, 0.8122, 0.5]], "relaxed_in": "r²SCAN", "starting_structure": "a calculated one from the Alexandria database"}, "values": {"plasma_frequency_eV": 0.73, "rms_fermi_velocity_1e5_m_per_s": 1.54, "resistivity_times_mean_free_path_1e-16_ohm_m2": 230, "lowest_plasma_frequency_eV": 0.37, "highest_plasma_frequency_eV": 1.11, "resistivity_times_mean_free_path_along_best_axis_1e-16_ohm_m2": 113, "resistivity_times_mean_free_path_along_worst_axis_1e-16_ohm_m2": 501}, "ground_state": {"method": "r²SCAN", "program": "dft", "energy_above_hull_meV_per_atom": 19, "magnetic_order": "antiferromagnetic"}, "notes_on_the_results": {"notes": ["The plasma frequency is 1.11 eV along c, 0.47 along a and 0.37 along b, with a root mean square of 0.73. On their own k-mesh, these sums have 0.087 states per eV and atom at the Fermi level.", "The resistivity times λ is 113 × 10⁻¹⁶ Ω m² along c, 458 along a and 501 along b, with a harmonic mean of 230.", "In this method it has few carriers, whose number rests on a slight overlap of the bands, so these figures are only rough.", "The remaining notes are on the crystal's structure and ground state.", "Spin–orbit coupling takes the ground state's density of states at the Fermi level from 0.11 to 0.31 per eV per atom."]}, "run_times": {"this_property": ["r²SCAN single point with band energies, 5 runs (24 atoms, 360 k-points, spin-polarised): from 1.8 min (bands at 66 k-points) to 4.5 min (bands at 320 k-points) on 16 vCPUs (Intel Xeon), summing to 17 min.", "BoltzTraP2, band interpolation and Boltzmann transport, 3 runs (24 atoms): from 4 s (22 bands, 161 irreducible k-points) to 6 s (22 bands, 390 irreducible k-points) on 4 vCPUs (AMD EPYC), summing to 15 s.", "Together these used 4.4 vCPU-hours."]}}